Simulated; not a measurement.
{"formula": "TmPt2", "space_group": "Fd-3m", "property": "Bader charges", "method": {"name": "r²SCAN, with Bader's analysis of the density", "program": "our DFT code", "known_error": "In our tests on ten compounds of lanthanides with 4f in the core, our DFT code's charge on the lanthanide was 0.03 to 0.08 e higher than VASP's, and no other element's differed by more."}, "notes": ["A Bader charge is not an oxidation state: in a salt it's usually smaller, and in an alloy it also counts how the atoms share the space.", "Our own script averages the atoms' charges, and gives any maximum of the density on a bond between two like atoms of a non-metal or metalloid to those atoms.", "Electrons between the atoms, as in an electride, count as an atom's unless the density has a maximum there.", "The values leave out spin–orbit coupling.", "The remaining notes are on the crystal's structure and ground state.", "Tm is calculated as trivalent, with its 4f electrons held in the core, so their moment and levels are left out. Its PAW file is pslibrary's, regenerated with an added f projector that was set by agreement with VASP.", "The ground state's values with spin–orbit coupling are our DFT code's without it, plus the changes that VASP finds in r²SCAN, since our DFT code can't add it with our PAW files that hold 4f electrons in the core."], "structure": {"origin_choice": 2, "cell": {"a": 7.585}, "sites": [["Tm", "8a", 0.125, 0.125, 0.125], ["Pt", "16d", 0.5, 0.5, 0.5]], "relaxed_in": "r²SCAN", "starting_structure": "a measured one from the Crystallography Open Database"}, "values": {"mean_charges_e": {"Tm": 1.69, "Pt": -0.85}, "mean_basin_volumes_Å3": {"Tm": 14.8, "Pt": 19.9}}, "ground_state": {"method": "r²SCAN", "program": "our DFT code", "energy_above_hull_meV_per_atom": 76, "magnetic_order_without_4f_moments": "none"}, "run_times": {"this_property": ["Our DFT code, r²SCAN single point with Bader charges (6 atoms, 9×9×9 k-mesh): 10 s on 4 vCPUs (AMD EPYC)."]}}